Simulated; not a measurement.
{"formula": "Sc6Rh5Al7", "space_group": "P6_3/mcm", "property": "optical response and colour of a metal", "method": {"name": "r²SCAN", "program": "dft", "known_error": "In our tests on 21 metals, its reflectance near 633 nm missed the measured one by 4 percentage points in the median, but by 19 to 28 in copper, TiN and AuAl₂, and in an earlier test by 38 in VN."}, "notes": ["The spectrum is that of independent particles, without local fields or spin–orbit coupling. The free electrons' damping isn't calculated, but taken as 0.1 eV. The transitions between bands are smeared by 0.1 eV, and their lifetimes, which would smooth peaks and dips, are left out.", "A reflectance is a flat surface's at normal incidence, and the colour is that of its mirror reflection in daylight. They and ε are means over polarisations. The film is free-standing and has that mean ε, and the sunlight is AM1.5G. The sphere is far smaller than the wavelength, and a value for a range is a mean over photon energy. The dip is the lowest clear local minimum from 390 to 750 nm, and its place is only rough.", "The lowest plasmon is taken as the first energy at which ε₁ rises through zero with an ε₂ under 2, or under 5 if that zero is sharp. The strongest peak of energy loss can lie far higher. Over 8 eV ε₁ often grazes zero, so the plasmon can be many eV wide, and another zero could have counted. Its energy hasn't been tested against measurement."], "values": {"unscreened_plasma_energy_of_free_electrons_eV": 2.03, "least_unscreened_plasma_energy_over_polarisations_eV": 1.72, "polarisation_of_plasmon_and_onset": "along c", "lowest_plasmon_eV": 16.82, "interband_onset_eV": null, "reflectance_percent": {"450 nm": 45, "550 nm": 51, "633 nm": 59, "650 nm": 60}, "permittivity_at_633_nm": {"ε1": -5.5, "ε2": 17}, "dip_in_reflectance": {"wavelength_nm": 430, "reflectance_percent": 44}, "interband_ε2": {"0.5 eV": 77, "0.75 eV": 54, "1 eV": 38, "1.25 eV": 40, "1.5 eV": 31, "2 eV": 16, "3 eV": 13, "5 eV": 8.0}, "plasmonic_quality_−ε1/ε2_at_633_nm": 0.32, "colour_CIELAB": {"L*": 77, "a*": 2, "b*": 6, "C*": 7}, "sunlight_absorbed_by_an_opaque_piece_percent": 42, "daylight_through_a_10_nm_film_percent": 29, "width_of_hyperbolic_range_eV": 0.0, "absorption_of_a_small_sphere_in_water_um2_per_um3": {"400 to 700 nm": 18, "700 to 1350 nm": 4.3}, "mean_interband_ε2_from_800_to_2500_nm": 45}, "structure": {"cell": {"a": 9.162, "c": 8.233}, "sites": [["Sc", "12k", 0.326, 0, 0.0583], ["Rh", "4d", "1/3", "2/3", 0], ["Rh", "6g", 0.8237, 0, 0.25], ["Al", "2b", 0, 0, 0], ["Al", "12j", 0.1666, 0.6701, 0.25]], "relaxed_in": "r²SCAN", "starting_structure": "a guess, made by putting other elements into another crystal's structure, and relaxing or resizing it with learned potentials"}, "ground_state": {"method": "r²SCAN", "program": "dft", "energy_above_hull_meV_per_atom": 0, "magnetic_order": "none"}, "notes_on_the_results": {"notes": ["The free electrons' plasma energy is 2.03 eV (1.7 across c and 2.5 along c). The plasmon is given for light polarised along c, where the crystal conducts best. That polarisation's ε₁ first rises through zero at 0.28 eV, but with an ε₂ of 124 that is too damped to count as a plasmon. The lowest zero that is sharp, or has little loss, is the plasmon at 16.82 eV.", "For light polarised along c, the ε₂ of the transitions between bands is already over 1 at 0.3 eV, the lowest energy that is looked at, so no onset is given. A clear window, in which it stays under 1 just above the plasmon, is looked for only where the plasmon lies under 5 eV.", "At 633 nm, depending on the polarisation, it reflects 57% across c and 61% along c, a contrast of 4 points.", "The absorption of a small sphere of it in water has no strong, clear peak between 0.5 and 5 eV, but rises to 55 μm² per μm³ by 5 eV. The sphere's plasmon needs ε₁ near −3.5 and a small ε₂.", "From 0.56 eV to 1.39 eV, ε₁ is negative for one polarisation and positive for another, and that is the widest of several such stretches. But to count as hyperbolic it has to be larger in size than ε₂ in both, and no such range is 0.05 eV wide. Within that stretch it comes nearest at 0.96 eV, where ε is 13 + 33i across c and −20 + 52i along c."]}, "run_times": {"this_property": ["r²SCAN single point with independent-particle optics (36 atoms, 150 k-points, 460 bands, k·p interpolation between the k-points): 2.2 min on 16 vCPUs (Intel Xeon)."]}}